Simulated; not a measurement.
{"formula": "SrBi2", "space_group": "P2_1/m", "property": "electric field gradients and quadrupole couplings", "method": {"name": "r²SCAN+rVV10", "program": "dft", "known_error": "In our tests on 74 crystals, 83 quadrupole couplings of various elements lay typically 10% from the measured ones, and within 25% four times in five, though small ones can be far off."}, "notes": ["The gradients are for atoms at rest. Vzz is the tensor's principal value of largest size. A coupling is the size of eQVzz/h, for the isotope's tabulated quadrupole moment Q (Stone, IAEA, INDC(NDS)-0833, 2021, and for Bi arXiv:2503.19488). A site's number counts its element's sites in the structure's order. The gradients are calculated with harder PAW data than usual, which can change the gradients at elements other than Bi by about a tenth.", "Spin–orbit coupling is left out, which can move the gradients at and beside Bi. In our tests it moved some heavy elements' by next to nothing, and Bi's in Bi₂Se₃ by over half."], "caution": "Some of these results are doubtful; see the notes after them.", "values": {"sites": {"Sr": {"Vzz_1e21_V_per_m2": 1.7, "asymmetry": 0.19, "isotope": "87Sr", "quadrupole_coupling_size_MHz": 12.5, "highest_NQR_line_MHz": 2.08}, "Bi1": {"Vzz_1e21_V_per_m2": -96.2, "asymmetry": 0.27, "Vzz_axis": "along a", "isotope": "209Bi", "quadrupole_coupling_size_MHz": 982, "highest_NQR_line_MHz": 163}, "Bi2": {"Vzz_1e21_V_per_m2": -81.5, "asymmetry": 0.23, "Vzz_axis": "at 90° to its shortest bond (to Bi)", "isotope": "209Bi", "quadrupole_coupling_size_MHz": 832, "highest_NQR_line_MHz": 138}}}, "structure": {"cell": {"a": 4.953, "b": 4.569, "c": 9.23, "beta": 103.8}, "sites": [["Sr", "2e", 0.0879, 0.25, 0.2037], ["Bi", "2e", 0.4493, 0.25, 0.88], ["Bi", "2e", 0.7014, 0.25, 0.4804]], "relaxed_in": "r²SCAN+rVV10", "starting_structure": "a calculated one, made by putting other elements into a structure from the Materials Project or the Crystallography Open Database and relaxing it with the learned potential PET-OMat"}, "ground_state": {"method": "r²SCAN+rVV10", "program": "dft", "energy_above_hull_meV_per_atom": 0, "magnetic_order": "none"}, "notes_on_the_results": {"notes": ["By Löwdin's projections, Bi1's p orbital along the axis of Vzz holds 1.42 electrons, and the two across it 0.98 each on average; Bi2's p orbital along the axis of Vzz holds 1.37 electrons, and the two across it 0.98 each on average. These counts move charge from anions to cations, so they compare only between sites with like neighbours, and to about 0.03 electron. In our tests such counts followed large changes of a gradient, but not always those of about 10%.", "At Sr, a coarser mesh of k-points may change the gradient by up to a quarter, or by 0.04 × 10²¹ V/m² where it is small.", "The remaining notes are on the crystal's structure and ground state.", "Only estimates put some other structures of this formula higher, so one may still be lower. They rest partly on a stored DFT result in the DFT code's r²SCAN, shifted by a fit to the scale of the DFT code's r²SCAN+rVV10, and partly on a structure that a learned potential relaxed, and DFT didn't.", "Spin–orbit coupling takes the ground state's density of states at the Fermi level from 0.23 to 0.32 per eV per atom."]}, "run_times": {"this_property": ["r²SCAN+rVV10 single point with electric field gradients, 2 runs (6 atoms, 800 eV cutoff): 33 s (910 k-points) and 53 s (2,002 k-points) on 16 vCPUs (AMD EPYC).", "r²SCAN+rVV10 single point (6 atoms, 480 k-points): 10 s on 16 vCPUs (AMD EPYC).", "Together these used 26 vCPU-minutes."]}}